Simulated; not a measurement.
{"formula": "CuInO2", "space_group": "P6_3/mmc", "property": "point defect", "of": {"defect": "Cu vacancy"}, "method": {"name": "HSE06 supercell at one k-point, with the atoms held where r²SCAN left them after a search in PBEsol, and corrected for its size", "program": "VASP 6.6.1, with our DFT code for the band gap and the permittivities, and pydefect 0.10.1 for the correction"}, "notes": ["Charges from +1 to −1 were calculated, in a supercell of 72 atoms whose images lie 9.9 Å apart. There, at one mean-value k-point, away from Γ, VASP relaxed nine defect structures with PBEsol, and then, with r²SCAN, the best at each charge that the defect held. A relaxation stops, often at its first step in the second functional, once it is predicted to gain under 4 meV more in the first or 8 meV in the second, and that gain is counted. One that runs out of steps may have up to 50 meV left. The size correction (after Kumagai and Oba) uses a static permittivity of 6.7 to 9.0 by axis.", "The remaining notes are on the crystal's structure and ground state.", "r²SCAN binds monovalent Cu in oxides too weakly against divalent Cu and the metal, by about 0.1 eV for each Cu atom in our test against measurement. So it makes Cu₂O unstable against CuO and Cu, though the real one is stable.", "r²SCAN puts Cu's and Ag's filled d levels too high, so such a compound's gap is typically 0.8 to 1.5 eV too narrow, and can close."], "caution": "Some of these results are doubtful; see the notes after them.", "values": {"host_band_gap_eV": 1.68, "stable_charges": [0, -1], "transition_levels": [{"charges": "0/-1", "above_valence_band_eV": null, "below_conduction_band_eV": null}]}, "structure": {"cell": {"a": 3.307, "c": 11.545}, "sites": [["Cu", "2c", "1/3", "2/3", 0.25], ["In", "2a", 0, 0, 0], ["O", "4f", "1/3", "2/3", 0.0916]], "relaxed_in": "r²SCAN", "starting_structure": "a calculated one from the Open Quantum Materials Database"}, "ground_state": {"method": "r²SCAN", "program": "our DFT code", "energy_above_hull_meV_per_atom": 21, "magnetic_order": "none"}, "notes_on_the_results": {"notes": ["VASP then ran HSE06 on two of the defect's structures and on the perfect cell, with the atoms held. Those are the states that were stable in r²SCAN or might become so, and the hybrid hasn't tested any other charge. The valence-band top is the perfect cell's highest level, moved by r²SCAN's step from its k-point to the true top, and the gap of 1.7 eV is HSE06's by our DFT code.", "A carrier that is widely spread in r²SCAN isn't shown to be localised in the hybrid. In so small a cell its exchange with itself and the size correction then make its level too deep, so that isn't settled. In our tests such acceptors came out 0.15 to 0.35 eV deeper than measured.", "As the Fermi level rises through the gap, the defect's charge goes from 0 to −1. (0/−1) isn't settled, and came out 0.32 eV above the valence-band top and 1.36 eV below the conduction-band bottom. No positive state was found to be stable in the gap.", "Counting from the valence-band top, the study from r²SCAN's energies, in the same gap, has (0/−1) at 0.10 eV.", "At a charge of −1, its 2 nearest O (at first 1.83 Å away) move about 0.05 Å outwards. At a charge of 0, with one unpaired electron and 81% of the atoms' spin on six Cu, its 2 nearest O (at first 1.83 Å away) move about 0.05 Å outwards."], "on_the_method": {"known_error": "This sort of defect wasn't checked systematically, but donors' levels deeper than 0.1 eV were 0.3 eV from measured ones on average, and anion vacancies' 0.5 eV."}}, "run_times": {"this_property": ["Our DFT code, r²SCAN single point (8 atoms, 98 k-points): 5 s on 4 vCPUs (AMD EPYC).", "Our DFT code, HSE06 single point with band energies (8 atoms, 192 k-points, bands at 2 k-points): 37 s on 16 vCPUs (AMD EPYC).", "Our DFT code, r²SCAN single point with band energies (8 atoms, 243 k-points, bands at 4 k-points): 5 s on 4 vCPUs (AMD EPYC).", "Our DFT code, r²SCAN DFPT Γ-point phonons, permittivity and Born charges with their ground state (8 atoms, 300 k-points, further k-points of its own for the field's response): 36 s on 16 vCPUs (AMD EPYC).", "pydefect, finite-size charge corrections, 9 runs: 2 to 3 s each on 4 vCPUs, summing to 19 s.", "Its runs, timed or not, include those on the perfect crystal, and the semilocal search for the defect's structures."]}}